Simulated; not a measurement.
{"formula": "Rb3NaCo2Br8", "space_group": "P-3m1", "property": "band gap", "method": {"name": "HSE06, without phonons or spin–orbit coupling", "program": "dft", "known_error": "In our tests on 44 magnetic insulators of 3d metals, HSE06 missed the measured gap, mostly an edge of absorption, by 0.7 eV on average, and was usually too wide."}, "notes": ["Whether the gap is direct is judged in the zone of the magnetic cell, which is twice as large as the crystal's primitive cell and folds its bands.", "Excitations within a partly filled d shell can absorb light far below this gap.", "The remaining notes are on the crystal's structure and ground state.", "r²SCAN+U+rVV10 can choose the wrong magnetic order, or give one to a crystal that really has none."], "structure": {"cell": {"a": 7.557, "c": 9.529}, "sites": [["Rb", "1a", 0, 0, 0], ["Rb", "2d", "1/3", "2/3", 0.3856], ["Na", "1b", 0, 0, 0.5], ["Co", "2d", "1/3", "2/3", 0.7967], ["Br", "2d", "1/3", "2/3", 0.044], ["Br", "6i", 0.1656, 0.8344, 0.6919]], "relaxed_in": "r²SCAN+U+rVV10 (U = 2.3 eV on Co)", "starting_structure": "a calculated one from the Alexandria database"}, "values": {"band_gap_eV": 4.12, "gap_type": "indirect", "least_direct_gap_eV": 4.16, "sizes_of_the_largest_moments_within_atomic_spheres_μB": {"Co": 2.59}}, "ground_state": {"method": "r²SCAN+U+rVV10", "program": "dft", "energy_above_hull_meV_per_atom": 38, "band_gap_eV": 3.15, "magnetic_order": "antiferromagnetic"}, "run_times": {"this_property": ["HSE06 single point with band energies (28 atoms, 8 k-points, bands at 5 k-points, spin-polarised): 1.8 min on 32 vCPUs (Intel Xeon)."]}}